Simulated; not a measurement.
{"formula": "Ag6Zn3Al", "space_group": "P2_1/m", "property": "orbital make-up of the electronic states", "method": {"name": "r²SCAN, with Löwdin's projections of the states", "program": "our DFT code", "known_error": "In our tests on 61 crystals, our DFT code and VASP agreed within 0.05 eV on a centre and 1 point on a share nine times in ten, but another choice of orbitals often changes a share by 10 to 60% of itself, and typically moves a centre by 0.1 eV, or by 0.3 for an early metal's d and 0.7 for a metal's p."}, "notes": ["Our DFT code projects the states on free atoms' orbitals, made orthogonal by Löwdin's method, and our own script averages over energy, so counts and shares are approximate.", "A shell's centre is the mean energy of the middle 80% of its filled states, over all its element's atoms, and its marks are the means around their 10% and 90% points. Its count includes its share of the bonds, so a formally empty shell has one too.", "In our tests against measurement (in arXiv:1505.05245 and arXiv:2007.11150), r²SCAN put the d states of Zn and Cd 1.6 to 3.2 eV too high.", "Energies are from the Fermi level, and states are counted down to −12 eV, or −17 for Zn 3d and Al 3p. A shell may have gaps between its marks, so its centre is a mean and needn't be a level. Weight in a distant band can pull a mark far out, and the centre too.", "Densities of states are of both spins, and are converged to about 5%, except beside narrow peaks and in dips. Those at the Fermi level are averaged over about 0.1 eV, so beside a steep edge they take in its tail."], "caution": "Some of these results are doubtful; see the notes after them.", "structure": {"cell": {"a": 7.574, "b": 4.564, "c": 10.11, "beta": 113.55}, "sites": [["Ag", "2e", 0.0116, 0.25, 0.1683], ["Ag", "2e", 0.0149, 0.25, 0.6718], ["Ag", "2e", 0.2296, 0.25, 0.9846], ["Ag", "2e", 0.4335, 0.25, 0.7874], ["Ag", "2e", 0.6082, 0.25, 0.5787], ["Ag", "2e", 0.7943, 0.25, 0.3736], ["Zn", "2e", 0.2064, 0.25, 0.4719], ["Zn", "2e", 0.4033, 0.25, 0.2797], ["Zn", "2e", 0.8222, 0.25, 0.8723], ["Al", "2e", 0.6236, 0.25, 0.0834]], "relaxed_in": "r²SCAN", "starting_structure": "a calculated one from the Alexandria database"}, "values": {"filled_shells": {"Ag 4d": {"electrons_per_atom": 9.8, "centre_eV": -5.36, "lower_mark_eV": -6.7, "upper_mark_eV": -4.1}, "Zn 3d": {"electrons_per_atom": 10.0, "centre_eV": -7.81, "lower_mark_eV": -8.1, "upper_mark_eV": -7.0}, "Al 3p": {"electrons_per_atom": 2.8, "centre_eV": -3.75, "lower_mark_eV": -7.6, "upper_mark_eV": -0.7}}, "states_at_the_fermi_level_per_eV_per_atom": 0.25, "mean_states_per_eV_per_atom_in_ranges_from_the_fermi_level": {"−1.5 to 0 eV": 0.27, "−0.3 to 0 eV": 0.25, "0 to 0.3 eV": 0.24, "0 to 1.5 eV": 0.24}, "shares_at_the_fermi_level_percent": {"Al 3p": 15, "Ag 4d": 10, "Zn 3d": 1, "the rest": 75}, "states_at_the_fermi_level_per_eV_per_atom_of_its_element": {"Ag 4d": 0.04, "Zn 3d": 0.004, "Al 3p": 0.36}}, "ground_state": {"method": "r²SCAN", "program": "our DFT code", "energy_above_hull_meV_per_atom": 28, "magnetic_order": "none"}, "notes_on_the_results": {"notes": ["Within 1.5 eV of the Fermi level the density of states, per eV and atom and averaged over about 0.1 eV, is highest (0.29) at the lower end of that range. Within 1.5 eV of the Fermi level it is lowest (0.21) at the upper end of that range.", "The rest of the states lies in shells that aren't named, such as most elements' outer s, or in no orbital, as between the atoms. At the Fermi level it is so large that the named shells are a poor description. Most metals' empty p shells aren't projected on, so their neighbours' counts and shares take in part of that weight."]}, "run_times": {"this_property": ["Our DFT code, r²SCAN single point with density of states (20 atoms, 160 k-points, 1,050-point k-mesh for the density of states): 2.5 min on 16 vCPUs (Intel Xeon)."]}}